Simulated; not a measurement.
{"formula": "Ge2SiS4", "space_group": "P2_1/c", "property": "Seebeck coefficient against doping and temperature", "of": {"carriers": "electrons"}, "method": {"name": "Boltzmann equation at a constant relaxation time, on r²SCAN's bands with spin–orbit coupling and without rVV10", "program": "The DFT code and BoltzTraP2 26.3.1", "known_error": "In our only tests with gaps over 1 eV in r²SCAN, on three oxides and TiCoSb, whose gaps reach 2.2 eV, it fell short of all 14 measured coefficients, typically by a third. Our checks add no k-points between the lines that a note describes, so a value can occasionally be off by several times what they show, above all where many bands cross near an edge, as in a supercell."}, "notes": ["Each mass is that of one parabolic band with as many electrons and the same conductivity or Seebeck coefficient.", "The values without an axis are for grains of all orientations side by side. In so low a symmetry the axes are the conductivity's principal ones, which are found anew at each doping and temperature.", "While one sign of carrier conducts, the coefficient depends on how the relaxation time changes with energy, and not on its length. The second set of values has scattering in proportion to the density of states, which in doped crystals missed measurements by more, nearly always falling short, and sometimes had the wrong sign.", "The highest power factor is sought among the dopings of 10¹⁷ to 10²¹ per cm³ that give the coefficient the carriers' own sign, and leave the Fermi level within 0.5 eV of the gap.", "Doping only moves the Fermi level in the static crystal's bands, which is crude at 10²¹ per cm³. Phonon drag and polarons are left out, and whether the crystal can be so doped or so heated isn't calculated.", "The remaining notes are on the crystal's structure and ground state.", "The gap in r²SCAN+rVV10 is typically 20 to 30% too narrow, by our tests."], "structure": {"cell": {"a": 8.015, "b": 8.38, "c": 10.923, "beta": 117.37}, "sites": [["Ge", "4e", 0.0347, 0.1679, 0.2803], ["Ge", "4e", 0.4754, 0.747, 0.9026], ["Si", "4e", 0.1997, 0.7179, 0.5298], ["S", "4e", 0.0659, 0.1902, 0.6043], ["S", "4e", 0.1939, 0.6237, 0.7101], ["S", "4e", 0.2487, 0.5411, 0.4064], ["S", "4e", 0.4319, 0.6296, 0.0857]], "relaxed_in": "r²SCAN+rVV10", "starting_structure": "a guess, made by putting other elements into another crystal's structure, and relaxing or resizing it with learned potentials"}, "values": {"net_doping_per_cm3": [1e+18, 1e+19, 1e+20, 1e+21], "seebeck_coefficient_microvolt_per_K": {"300 K": [-625, -428, -236, -80], "600 K": [-711, -512, -316, -130], "900 K": [-750, -552, -354, -160]}, "seebeck_coefficient_with_scattering_by_density_of_states_microvolt_per_K": {"300 K": [-554, -358, -175, -47], "600 K": [-656, -458, -264, -94], "900 K": [-708, -510, -314, -130]}, "seebeck_coefficient_by_axis_microvolt_per_K": {"best conducting": {"300 K": [-616, -419, -230, -73], "600 K": [-704, -505, -309, -125], "900 K": [-745, -547, -349, -156]}, "second": {"300 K": [-646, -448, -251, -93], "600 K": [-726, -528, -331, -143], "900 K": [-763, -565, -367, -171]}, "third": {"300 K": [-624, -427, -236, -76], "600 K": [-706, -508, -311, -124], "900 K": [-743, -545, -347, -152]}}, "conductivity_over_relaxation_time_1e18_per_ohm_m_s": {"300 K": [0.031, 0.31, 3.1, 26], "600 K": [0.027, 0.27, 2.6, 23], "900 K": [0.023, 0.23, 2.2, 20]}, "conductivity_over_relaxation_time_by_axis_1e18_per_ohm_m_s": {"best conducting": {"300 K": [0.052, 0.51, 5.0, 40], "600 K": [0.041, 0.41, 4.0, 34], "900 K": [0.034, 0.34, 3.3, 29]}, "second": {"300 K": [0.024, 0.24, 2.4, 24], "600 K": [0.023, 0.23, 2.3, 22], "900 K": [0.021, 0.21, 2.1, 20]}, "third": {"300 K": [0.019, 0.19, 1.8, 15], "600 K": [0.016, 0.16, 1.5, 13], "900 K": [0.013, 0.13, 1.3, 11]}}, "fermi_level_above_the_conduction_band_bottom_eV": {"300 K": [-0.12, -0.06, 0.01, 0.12], "600 K": [-0.3, -0.18, -0.06, 0.1], "900 K": [-0.51, -0.33, -0.15, 0.06]}, "conductivity_mass_in_electron_masses": {"300 K": [0.9, 0.9, 0.91, 1.1], "600 K": [1.1, 1.1, 1.1, 1.2], "900 K": [1.2, 1.2, 1.3, 1.4]}, "seebeck_mass_in_electron_masses": {"300 K": [2.8, 2.8, 2.8, 2.8], "600 K": [2.7, 2.7, 2.7, 2.5], "900 K": [2.4, 2.4, 2.4, 2.2]}, "highest_power_factor_over_relaxation_time_1e10_W_per_m_K2_s": {"300 K": 21, "600 K": 42, "900 K": 52}, "doping_at_that_power_factor_per_cm3": {"300 K": 3e+20, "600 K": 6e+20, "900 K": 8e+20}, "seebeck_coefficient_at_that_power_factor_microvolt_per_K": {"300 K": -148, "600 K": -171, "900 K": -182}, "gap_of_these_bands_eV": 2.53}, "ground_state": {"method": "r²SCAN+rVV10", "program": "dft", "energy_above_hull_meV_per_atom": 56, "magnetic_order": "none"}, "notes_on_the_results": {"notes": ["The bands have a gap of 2.53 eV, against a gap of 2.53 eV without spin–orbit coupling.", "Within 0.3 eV of their bottom, the conduction bands have minima at Γ (one valley), at a point near k = (0.33, 0.42, 0.28) (2 valleys, 0.02 eV higher), at a point near k = (0.33, 0.5, 0.28) (2 valleys, 0.04 eV higher), at a point near k = (0.1, 0, 0.01) (2 valleys, 0.15 eV higher) and further off at other points. Here k is in the reciprocal axes of the conventional cell. Valleys with a barrier of under 15 meV between them count as one. Where two bands cross, the interpolation can make the crossing look like a valley.", "The sums count the calculated bands' states within 1.2 eV of the band edges, with BoltzTraP2's limit on the Fermi function's argument (fd._FD_XMAX) set to 60. For the second set, our script finds the mean squared velocity at each energy in bins of 0.005 meV, on up to eight randomly shifted k-meshes.", "BoltzTraP2 interpolated the bands from 1,807 k-points that symmetry leaves distinct, and misses further points near the edges by about 1 meV. The crystal's lattice planes lie up to 9.7 Å apart, so each k-point near a band edge was put on a line of 16 across the zone, at right angles to those planes. As a check, the sums were repeated with lines of half as many, and with a Fourier series that is smoother from one line to the next, each time with other random shifts. That changes the given tables of Seebeck coefficients and conductivities by 1% or less, with a coefficient's size taken as at least 86 μV/K and at most 500."]}, "run_times": {"this_property": ["r²SCAN single point (28 atoms, 16 k-points): 12 s on 4 vCPUs (AMD EPYC).", "r²SCAN single point (28 atoms, 60 k-points): 12 s on 16 vCPUs (AMD EPYC).", "r²SCAN single point with band energies, 3 runs (28 atoms, 16 k-points): from 14 s (bands at 34 k-points) to 20 s (bands at 50 k-points) on 16 vCPUs (AMD EPYC), summing to 51 s.", "r²SCAN+SOC single point with band energies, 4 runs (28 atoms, 16 k-points): from 44 s (bands at 22 k-points) to 3.0 min (bands at 154 k-points) on 16 vCPUs (AMD EPYC), summing to 8.9 min.", "r²SCAN+SOC single point with band energies, 9 runs (28 atoms, 16 k-points): from 2.8 min to 6.1 min (both of those: bands at 157 k-points) on 16 vCPUs (Intel Xeon), summing to 35 min.", "BoltzTraP2, band interpolation and Boltzmann transport, 3 runs (28 atoms, 25 bands): from 28 s (906 irreducible k-points) to 47 s (1,807 irreducible k-points) on 4 vCPUs, summing to 1.8 min.", "BoltzTraP2, band interpolation and search for valleys (28 atoms, 25 bands, 401 irreducible k-points): 3 s on 4 vCPUs (AMD EPYC).", "Together these used 12 vCPU-hours."]}}